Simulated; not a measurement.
{"formula": "Rb3NaZn2F9", "space_group": "P-3m1", "property": "magnetic ground state among collinear orders", "method": {"name": "r²SCAN", "program": "dft", "known_error": "On oxides and halides that come out as metals without a U in our tests, it told rightly whether a magnet has a net moment or is an antiferromagnet in 25 of 44, and gave moments to 32 of 38 that have no magnetic order. Its competing phases and elements may have used any of our builds. Put on one zero, their energies agreed within 0.13 meV per atom in nine of ten, but about one magnetic run in fifty ended in another state."}, "notes": ["The moments are spins alone, and a site's is that within a sphere whose radius is about 0.4 of its atom's shortest bond.", "A label such as F1 counts that element's sites, in the structure's order.", "Without a U, r²SCAN can turn an insulating oxide or halide with moments into a metal.", "r²SCAN can give a metal moments that are too large, or that the real one lacks, and can choose the wrong order."], "caution": "Some of these results are doubtful; see the notes after them.", "values": {"magnetic_order": "ferromagnetic", "kind_of_order_is_decided_in_this_method": false, "net_moment_μB_per_formula_unit": 1.0, "magnetisation_T": 0.054, "site_moments_μB": {"Zn": 0.16, "F1": 0.09, "F2": 0.07}, "spin_polarisation_at_fermi_level_percent": -100, "whole_band_gap_of_the_insulating_spin_eV": 6.46, "list_of_orders": [{"order": "parallel spins", "energy_meV_per_magnetic_atom": 0}, {"order": "spins opposed in all of the Zn–Zn pairs at 5.98 Å", "energy_meV_per_magnetic_atom": 1.7}, {"order": "no moments", "energy_meV_per_magnetic_atom": 42}]}, "structure": {"cell": {"a": 5.867, "c": 7.252}, "sites": [["Rb", "1a", 0, 0, 0], ["Rb", "2d", "1/3", "2/3", 0.3443], ["Na", "1b", 0, 0, 0.5], ["Zn", "2d", "1/3", "2/3", 0.8402], ["F", "3e", 0.5, 0, 0], ["F", "6i", 0.1761, 0.8239, 0.6884]], "relaxed_in": "r²SCAN", "starting_structure": "a calculated one from the Alexandria database"}, "ground_state": {"method": "r²SCAN", "program": "dft", "energy_above_hull_meV_per_atom": 5}, "notes_on_the_results": {"notes": ["By their coarse meshes of k-points, the list's energies can be several meV off.", "The polarisation is averaged over about 0.1 eV, and is negative since it favours the minority spin.", "The magnetic order is undecided, since the lowest states are too close to rank with confidence. One of them has opposed spins and no net moment, and the values are for another. The pairs that F bridges at over 140° are Zn–F–Zn at 4.10 Å (180°).", "This is the lowest state found from nine collinear starts. The list's distances and energies, per Zn, are from rougher runs with fewer k-points, on the structure relaxed from parallel spins. With the full k-points, and relaxed only where that promised a gain, the best other state lies 1.6 meV per Zn higher.", "The Zn ions lie on a symmetry axis and, by a rough count from the net moment, may have their d level partly filled, and no run started from a Jahn–Teller distortion that alternates from ion to ion. So r²SCAN could have missed a gap that needs such a distortion, or an order of the orbitals or charges.", "The ground state's Fermi level lies about 0.2 eV below a gap of about 6.0 eV, with 1 hole between them for every 15 atoms. It is a half-metal, with its gap in the majority spin."]}}